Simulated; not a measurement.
{"material": "amorphous Ge₀.₆Ba₀.₄O₁.₆ on 4H-SiC", "family": "amorphous insulators on GaN and silicon carbide", "design": {"channel": "4H-SiC", "host": "Ge", "guest": "Ba", "share": 0.4, "nitrogen": 0}, "what": "one periodic stack of amorphous Ge₀.₆Ba₀.₄O₁.₆ and 4H-SiC(0001), with two interfaces", "formula": "Ba15C120Ge23H24O73Si120", "method": "Quenched from the melt with the learned potential PET-MAD, and partly relaxed in r²SCAN with the channel's inner planes held. The barriers use this stack's line-up, HSE06 edges for the channel, and dielectric-dependent PBE0 edges for the vibrating glass. The channel is two mirrored halves, whose backs are capped with hydrogen and face each other across a gap.", "check_against_measurements": {"summary": "Barriers for holes were compared with 18 photoemission values from three groups, mostly of simple oxides on GaN. A change of insulator within one group's values was 0.63 eV off, against 1.03 eV for predicting no change, but among the metal oxides alone it was hardly better than predicting no change. Barriers for electrons failed the same check (1.6 eV off, no better than no change), and oxynitrides, the interface's own dipole and the other properties are unchecked.", "properties": {"barrier for holes": {"bar": "missed, with an error in a change of 0.63 eV, where 0.5 was allowed and predicting no change gives 1.03", "least_change_taken_as_resolved": "0.65 eV"}}, "failed": {"barrier for electrons": "an error in a change of 1.63 eV, against a bar of 0.50 and 1.60 for predicting no change"}}, "known_limit": "Against 12 measured cases on GaN and SiC, ten of this method's conduction edges were within about 0.8 eV, as often high as low. MgO's was about 3 eV too low, and that of an oxide of Al and Ti 1.5 eV too high. So a change in the barrier for electrons between insulators was no better than predicting none.", "caveats": ["By our own rule, a cell is partly crystallised if its cations' strongest Bragg peak is over half a perfect crystal's. Glassy ones have 0.15 to 0.4 of it, and some lie between.", "The hybrid's gaps of these glasses can miss those of real films by about 2 eV either way. Silica's is 9.9 eV against a measured 8.9 (Afanas'ev and Stesmans, 2000), and MgO's barriers on GaN are 2.3 eV for holes and 0.1 for electrons, against a measured 1.2 and 2.8 (Supardan and colleagues, 2019)."], "quench_ps": 13.8, "partly_crystallised": false, "strongest_bragg_peak_of_the_cations": 0.22, "barriers_ev": {"electrons": 0.162, "holes": 2.759}, "r2scan_gap_at_one_k_point_ev": 1.841, "largest_force_left_ev_angstrom": 0.242, "structure_from_learned_potential": {"lattice_angstrom": [[9.228, 5.328, 0.0], [-9.228, 5.328, 0.0], [0.0, 0.0, 47.49]], "sites_fractional": [["Si", 0.9967, 0.499, 0.5768], ["Si", 0.1681, 0.8339, 0.5773], ["Si", 0.0002, 0.0017, 0.5758], ["Si", 0.1673, 0.3344, 0.5756], ["Si", 0.3393, 0.6707, 0.5771], ["Si", 0.3326, 0.1684, 0.5766], ["Si", 0.503, 0.504, 0.5769], ["Si", 0.6664, 0.8381, 0.5766], ["Si", 0.5002, 0.9988, 0.5772], ["Si", 0.6687, 0.3384, 0.5769], ["Si", 0.8356, 0.666, 0.5765], ["Si", 0.832, 0.1686, 0.5767], ["C", 0.1678, 0.6665, 0.5647], ["C", 0.3341, 0.0018, 0.5644], ["C", 0.167, 0.1676, 0.5629], ["C", 0.3347, 0.5015, 0.5639], ["C", 0.5009, 0.8355, 0.5626], ["C", 0.4997, 0.3348, 0.5642], ["C", 0.6693, 0.6704, 0.5641], ["C", 0.8345, 0.0026, 0.5636], ["C", 0.6653, 0.1684, 0.5641], ["C", 0.8339, 0.5009, 0.5625], ["C", 0.0016, 0.8349, 0.564], ["C", 0.0004, 0.3343, 0.5637], ["Si", 0.1669, 0.6667, 0.5245], ["Si", 0.3336, 0.0003, 0.5243], ["Si", 0.1668, 0.1667, 0.5235], ["Si", 0.3336, 0.5005, 0.524], ["Si", 0.5, 0.8337, 0.5237], ["Si", 0.4999, 0.3335, 0.5242], ["Si", 0.667, 0.6673, 0.5242], ["Si", 0.8333, 0.0003, 0.5239], ["Si", 0.6662, 0.1668, 0.5243], ["Si", 0.8333, 0.5, 0.5236], ["Si", 0.0002, 0.8334, 0.5241], ["Si", 0.9999, 0.3335, 0.5239], ["C", 0.1667, 0.5, 0.5109], ["C", 0.3333, 0.8333, 0.5109], ["C", 0.1667, 1.0, 0.5109], ["C", 0.3333, 0.3333, 0.5109], ["C", 0.5, 0.6667, 0.5109], ["C", 0.5, 0.1667, 0.5109], ["C", 0.6667, 0.5, 0.5109], ["C", 0.8333, 0.8333, 0.5109], ["C", 0.6667, 1.0, 0.5109], ["C", 0.8333, 0.3333, 0.5109], ["C", 0.0, 0.6667, 0.5109], ["C", 0.0, 0.1667, 0.5109], ["Si", 0.1667, 0.5, 0.471], ["Si", 0.3333, 0.8333, 0.471], ["Si", 0.1667, 1.0, 0.471], ["Si", 0.3333, 0.3333, 0.471], ["Si", 0.5, 0.6667, 0.471], ["Si", 0.5, 0.1667, 0.471], ["Si", 0.6667, 0.5, 0.471], ["Si", 0.8333, 0.8333, 0.471], ["Si", 0.6667, 1.0, 0.471], ["Si", 0.8333, 0.3333, 0.471], ["Si", 0.0, 0.6667, 0.471], ["Si", 0.0, 0.1667, 0.471], ["C", 0.1667, 0.6667, 0.4577], ["C", 0.3333, 0.0, 0.4577], ["C", 0.1667, 0.1667, 0.4577], ["C", 0.3333, 0.5, 0.4577], ["C", 0.5, 0.8333, 0.4577], ["C", 0.5, 0.3333, 0.4577], ["C", 0.6667, 0.6667, 0.4577], ["C", 0.8333, 0.0, 0.4577], ["C", 0.6667, 0.1667, 0.4577], ["C", 0.8333, 0.5, 0.4577], ["C", 0.0, 0.8333, 0.4577], ["C", 0.0, 0.3333, 0.4577], ["Si", 0.1667, 0.6667, 0.418], ["Si", 0.3333, 0.0, 0.418], ["Si", 0.1667, 0.1667, 0.418], ["Si", 0.3333, 0.5, 0.418], ["Si", 0.5, 0.8333, 0.418], ["Si", 0.5, 0.3333, 0.418], ["Si", 0.6667, 0.6667, 0.418], ["Si", 0.8333, 0.0, 0.418], ["Si", 0.6667, 0.1667, 0.418], ["Si", 0.8333, 0.5, 0.418], ["Si", 0.0, 0.8333, 0.418], ["Si", 0.0, 0.3333, 0.418], ["C", 1.0, 0.5, 0.4049], ["C", 0.1667, 0.8333, 0.4049], ["C", 0.0, 0.0, 0.4049], ["C", 0.1667, 0.3333, 0.4049], ["C", 0.3333, 0.6667, 0.4049], ["C", 0.3333, 0.1667, 0.4049], ["C", 0.5, 0.5, 0.4049], ["C", 0.6667, 0.8333, 0.4049], ["C", 0.5, 1.0, 0.4049], ["C", 0.6667, 0.3333, 0.4049], ["C", 0.8333, 0.6667, 0.4049], ["C", 0.8333, 0.1667, 0.4049], ["Si", 1.0, 0.5, 0.365], ["Si", 0.1667, 0.8333, 0.365], ["Si", 0.0, 0.0, 0.365], ["Si", 0.1667, 0.3333, 0.365], ["Si", 0.3333, 0.6667, 0.365], ["Si", 0.3333, 0.1667, 0.365], ["Si", 0.5, 0.5, 0.365], ["Si", 0.6667, 0.8333, 0.365], ["Si", 0.5, 1.0, 0.365], ["Si", 0.6667, 0.3333, 0.365], ["Si", 0.8333, 0.6667, 0.365], ["Si", 0.8333, 0.1667, 0.365], ["C", 0.1667, 0.6667, 0.3517], ["C", 0.3333, 0.0, 0.3517], ["C", 0.1667, 0.1667, 0.3517], ["C", 0.3333, 0.5, 0.3517], ["C", 0.5, 0.8333, 0.3517], ["C", 0.5, 0.3333, 0.3517], ["C", 0.6667, 0.6667, 0.3517], ["C", 0.8333, 0.0, 0.3517], ["C", 0.6667, 0.1667, 0.3517], ["C", 0.8333, 0.5, 0.3517], ["C", 0.0, 0.8333, 0.3517], ["C", 0.0, 0.3333, 0.3517], ["H", 0.1667, 0.6667, 0.3292], ["H", 0.3333, 0.0, 0.3292], ["H", 0.1667, 0.1667, 0.3292], ["H", 0.3333, 0.5, 0.3292], ["H", 0.5, 0.8333, 0.3292], ["H", 0.5, 0.3333, 0.3292], ["H", 0.6667, 0.6667, 0.3292], ["H", 0.8333, 0.0, 0.3292], ["H", 0.6667, 0.1667, 0.3292], ["H", 0.8333, 0.5, 0.3292], ["H", 0.0, 0.8333, 0.3292], ["H", 0.0, 0.3333, 0.3292], ["Si", 0.9986, 0.5037, 0.9979], ["Si", 0.1651, 0.833, 0.9972], ["Si", 0.0005, 0.0027, 0.0012], ["Si", 0.1675, 0.3388, 0.0011], ["Si", 0.3352, 0.6727, 0.9984], ["Si", 0.3362, 0.1697, 0.0017], ["Si", 0.4988, 0.5024, 0.0], ["Si", 0.6662, 0.8363, 0.9995], ["Si", 0.5074, 0.0007, 1.0], ["Si", 0.6674, 0.3376, 0.9994], ["Si", 0.8314, 0.6663, 0.0015], ["Si", 0.8357, 0.17, 0.9989], ["C", 0.1664, 0.6694, 0.0124], ["C", 0.3362, 0.0007, 0.0118], ["C", 0.1679, 0.1697, 0.0139], ["C", 0.3339, 0.5034, 0.0129], ["C", 0.5022, 0.8352, 0.0138], ["C", 0.5011, 0.3363, 0.0136], ["C", 0.6653, 0.6694, 0.0132], ["C", 0.8339, 0.0026, 0.013], ["C", 0.6698, 0.1716, 0.0125], ["C", 0.8322, 0.5009, 0.0136], ["C", 0.9999, 0.835, 0.0127], ["C", 0.9999, 0.3356, 0.0125], ["Si", 0.1666, 0.6674, 0.052], ["Si", 0.3338, 0.9992, 0.0524], ["Si", 0.1667, 0.1673, 0.0535], ["Si", 0.3334, 0.5009, 0.0528], ["Si", 0.5001, 0.8334, 0.053], ["Si", 0.5006, 0.334, 0.0532], ["Si", 0.666, 0.6673, 0.053], ["Si", 0.8331, 0.0004, 0.0529], ["Si", 0.6675, 0.1679, 0.0526], ["Si", 0.8334, 0.4999, 0.0529], ["Si", 0.0002, 0.8332, 0.0528], ["Si", 0.9997, 0.3339, 0.0526], ["C", 0.1667, 0.5, 0.0662], ["C", 0.3333, 0.8333, 0.0662], ["C", 0.1667, 1.0, 0.0662], ["C", 0.3333, 0.3333, 0.0662], ["C", 0.5, 0.6667, 0.0662], ["C", 0.5, 0.1667, 0.0662], ["C", 0.6667, 0.5, 0.0662], ["C", 0.8333, 0.8333, 0.0662], ["C", 0.6667, 1.0, 0.0662], ["C", 0.8333, 0.3333, 0.0662], ["C", 0.0, 0.6667, 0.0662], ["C", 0.0, 0.1667, 0.0662], ["Si", 0.1667, 0.5, 0.106], ["Si", 0.3333, 0.8333, 0.106], ["Si", 0.1667, 1.0, 0.106], ["Si", 0.3333, 0.3333, 0.106], ["Si", 0.5, 0.6667, 0.106], ["Si", 0.5, 0.1667, 0.106], ["Si", 0.6667, 0.5, 0.106], ["Si", 0.8333, 0.8333, 0.106], ["Si", 0.6667, 1.0, 0.106], ["Si", 0.8333, 0.3333, 0.106], ["Si", 0.0, 0.6667, 0.106], ["Si", 0.0, 0.1667, 0.106], ["C", 0.1667, 0.6667, 0.1193], ["C", 0.3333, 0.0, 0.1193], ["C", 0.1667, 0.1667, 0.1193], ["C", 0.3333, 0.5, 0.1193], ["C", 0.5, 0.8333, 0.1193], ["C", 0.5, 0.3333, 0.1193], ["C", 0.6667, 0.6667, 0.1193], ["C", 0.8333, 0.0, 0.1193], ["C", 0.6667, 0.1667, 0.1193], ["C", 0.8333, 0.5, 0.1193], ["C", 0.0, 0.8333, 0.1193], ["C", 0.0, 0.3333, 0.1193], ["Si", 0.1667, 0.6667, 0.1591], ["Si", 0.3333, 0.0, 0.1591], ["Si", 0.1667, 0.1667, 0.1591], ["Si", 0.3333, 0.5, 0.1591], ["Si", 0.5, 0.8333, 0.1591], ["Si", 0.5, 0.3333, 0.1591], ["Si", 0.6667, 0.6667, 0.1591], ["Si", 0.8333, 0.0, 0.1591], ["Si", 0.6667, 0.1667, 0.1591], ["Si", 0.8333, 0.5, 0.1591], ["Si", 0.0, 0.8333, 0.1591], ["Si", 0.0, 0.3333, 0.1591], ["C", 1.0, 0.5, 0.1722], ["C", 0.1667, 0.8333, 0.1722], ["C", 0.0, 0.0, 0.1722], ["C", 0.1667, 0.3333, 0.1722], ["C", 0.3333, 0.6667, 0.1722], ["C", 0.3333, 0.1667, 0.1722], ["C", 0.5, 0.5, 0.1722], ["C", 0.6667, 0.8333, 0.1722], ["C", 0.5, 1.0, 0.1722], ["C", 0.6667, 0.3333, 0.1722], ["C", 0.8333, 0.6667, 0.1722], ["C", 0.8333, 0.1667, 0.1722], ["Si", 1.0, 0.5, 0.2121], ["Si", 0.1667, 0.8333, 0.2121], ["Si", 0.0, 0.0, 0.2121], ["Si", 0.1667, 0.3333, 0.2121], ["Si", 0.3333, 0.6667, 0.2121], ["Si", 0.3333, 0.1667, 0.2121], ["Si", 0.5, 0.5, 0.2121], ["Si", 0.6667, 0.8333, 0.2121], ["Si", 0.5, 1.0, 0.2121], ["Si", 0.6667, 0.3333, 0.2121], ["Si", 0.8333, 0.6667, 0.2121], ["Si", 0.8333, 0.1667, 0.2121], ["C", 0.1667, 0.6667, 0.2254], ["C", 0.3333, 0.0, 0.2254], ["C", 0.1667, 0.1667, 0.2254], ["C", 0.3333, 0.5, 0.2254], ["C", 0.5, 0.8333, 0.2254], ["C", 0.5, 0.3333, 0.2254], ["C", 0.6667, 0.6667, 0.2254], ["C", 0.8333, 0.0, 0.2254], ["C", 0.6667, 0.1667, 0.2254], ["C", 0.8333, 0.5, 0.2254], ["C", 0.0, 0.8333, 0.2254], ["C", 0.0, 0.3333, 0.2254], ["H", 0.1667, 0.6667, 0.2479], ["H", 0.3333, 0.0, 0.2479], ["H", 0.1667, 0.1667, 0.2479], ["H", 0.3333, 0.5, 0.2479], ["H", 0.5, 0.8333, 0.2479], ["H", 0.5, 0.3333, 0.2479], ["H", 0.6667, 0.6667, 0.2479], ["H", 0.8333, 0.0, 0.2479], ["H", 0.6667, 0.1667, 0.2479], ["H", 0.8333, 0.5, 0.2479], ["H", 0.0, 0.8333, 0.2479], ["H", 0.0, 0.3333, 0.2479], ["O", 0.2659, 0.2362, 0.8562], ["O", 0.4379, 0.0067, 0.8665], ["Ge", 0.6736, 0.6931, 0.8122], ["O", 0.3507, 0.8061, 0.6557], ["Ge", 0.6613, 0.5049, 0.9499], ["O", 0.0013, 0.2564, 0.8938], ["Ba", 0.1777, 0.4998, 0.6542], ["Ge", 0.618, 0.1051, 0.8805], ["Ge", 0.2878, 0.8159, 0.8711], ["O", 0.1875, 0.9269, 0.6683], ["O", 0.1821, 0.1405, 0.918], ["Ba", 0.4626, 0.1601, 0.6598], ["O", 0.9779, 0.4875, 0.611], ["O", 0.6624, 0.8532, 0.6106], ["O", 0.8927, 0.7029, 0.7249], ["Ge", 0.8954, 0.7363, 0.7605], ["Ge", 0.5128, 0.1462, 0.758], ["O", 0.912, 0.9934, 0.6987], ["O", 0.5058, 0.3381, 0.7044], ["Ge", 0.8185, 0.407, 0.7817], ["O", 0.6179, 0.0642, 0.9164], ["Ge", 0.0403, 0.3062, 0.747], ["O", 0.704, 0.541, 0.6561], ["O", 0.5318, 0.0536, 0.7864], ["O", 0.017, 0.0218, 0.9659], ["O", 0.744, 0.7356, 0.7754], ["Ba", 0.9525, 0.8176, 0.9261], ["O", 0.8013, 0.3433, 0.8153], ["O", 0.9254, 0.5962, 0.7763], ["O", 0.1537, 0.5935, 0.7035], ["Ba", 0.1736, 0.543, 0.9296], ["O", 0.2873, 0.4199, 0.8963], ["O", 0.0486, 0.1574, 0.7613], ["O", 0.3463, 0.6794, 0.9652], ["Ge", 0.834, 0.5025, 0.6317], ["O", 0.3937, 0.4236, 0.6618], ["O", 0.7155, 0.5707, 0.8282], ["O", 0.6773, 0.3578, 0.611], ["O", 0.5052, 0.5074, 0.611], ["Ba", 0.897, 0.8373, 0.6584], ["O", 0.167, 0.3229, 0.6106], ["O", 0.6889, 0.5589, 0.9155], ["O", 0.7908, 0.9608, 0.918], ["O", 0.4211, 0.571, 0.7121], ["O", 0.3792, 0.7741, 0.7404], ["Ba", 0.9959, 0.8284, 0.8418], ["Ba", 0.5367, 0.2937, 0.8288], ["O", 0.5327, 0.0017, 0.9657], ["Ba", 0.8102, 0.0834, 0.8059], ["O", 0.1937, 0.4749, 0.7546], ["Ba", 0.7924, 0.4348, 0.7101], ["Ge", 0.6896, 0.0055, 0.9464], ["O", 0.5071, 0.5003, 0.9652], ["O", 0.0063, 0.0379, 0.8749], ["O", 0.5611, 0.7239, 0.6562], ["Ge", 0.2819, 0.6007, 0.7265], ["Ge", 0.5113, 0.8414, 0.6325], ["O", 0.0633, 0.3033, 0.8276], ["Ge", 0.8717, 0.0689, 0.8885], ["Ba", 0.1986, 0.8687, 0.7207], ["O", 0.8304, 0.1578, 0.9639], ["Ge", 0.1806, 0.7954, 0.6466], ["O", 0.1697, 0.3304, 0.9653], ["Ba", 0.5267, 0.6228, 0.8816], ["Ba", 0.3516, 0.7505, 0.7959], ["O", 0.8292, 0.1706, 0.6105], ["Ge", 0.0308, 0.1713, 0.6907], ["Ge", 0.5536, 0.5603, 0.6457], ["O", 0.15, 0.8198, 0.8911], ["O", 0.3269, 0.1767, 0.9665], ["O", 0.7901, 0.3393, 0.6563], ["O", 0.0035, 0.6389, 0.6546], ["O", 0.1574, 0.8414, 0.9634], ["O", 0.1708, 0.8394, 0.6115], ["O", 0.845, 0.6571, 0.6106], ["O", 0.0785, 0.0513, 0.8107], ["O", 0.5469, 0.1033, 0.7245], ["Ge", 0.7974, 0.1816, 0.6459], ["O", 0.3161, 0.1699, 0.6119], ["O", 0.1566, 0.1505, 0.6622], ["Ge", 0.1692, 0.2413, 0.888], ["O", 0.2003, 0.739, 0.8391], ["O", 0.6848, 0.2823, 0.8719], ["O", 0.0651, 0.8997, 0.7665], ["O", 0.777, 0.857, 0.8296], ["Ge", 0.3881, 0.3993, 0.7], ["Ge", 0.177, 0.2343, 0.8246], ["O", 0.8149, 0.6543, 0.9669], ["O", 0.6456, 0.0195, 0.6578], ["O", 0.9541, 0.2586, 0.7138], ["O", 0.6461, 0.341, 0.7646], ["O", 0.4955, 0.9842, 0.6116], ["O", 0.6569, 0.3485, 0.9643], ["O", 0.3682, 0.7347, 0.8889], ["O", 0.6741, 0.8502, 0.9647], ["O", 0.2018, 0.2914, 0.7084], ["O", 0.9664, 0.2202, 0.6591], ["Ba", 0.6377, 0.9224, 0.714], ["O", 0.0112, 0.0147, 0.6109], ["Ge", 0.1732, 0.1783, 0.9535], ["Ge", 0.1716, 0.0995, 0.7761], ["Ge", 0.1602, 0.1693, 0.6266], ["O", 0.3006, 0.2724, 0.7963], ["O", 0.3617, 0.6812, 0.6112], ["O", 0.4935, 0.6452, 0.814], ["O", 0.9872, 0.4975, 0.9647], ["Ba", 0.3555, 0.0026, 0.9301], ["Ba", 0.9665, 0.4384, 0.8567], ["O", 0.3238, 0.1097, 0.7562], ["O", 0.7384, 0.0536, 0.8642], ["O", 0.8911, 0.3122, 0.7629]]}, "structure_after_r2scan": {"lattice_angstrom": [[9.228, 5.328, 0.0], [-9.228, 5.328, 0.0], [0.0, 0.0, 47.49]], "sites_fractional": [["Si", 0.9951, 0.496, 0.5769], ["Si", 0.1662, 0.8313, 0.5776], ["Si", 0.9985, 0.9988, 0.5754], ["Si", 0.166, 0.3318, 0.5756], ["Si", 0.3372, 0.6676, 0.5769], ["Si", 0.3318, 0.1659, 0.5765], ["Si", 0.5012, 0.5011, 0.577], ["Si", 0.6651, 0.8345, 0.5768], ["Si", 0.4988, 0.9958, 0.5774], ["Si", 0.667, 0.3353, 0.5769], ["Si", 0.8339, 0.6625, 0.5765], ["Si", 0.831, 0.1657, 0.5769], ["C", 0.1662, 0.6643, 0.5649], ["C", 0.3329, 0.9992, 0.5646], ["C", 0.1662, 0.1655, 0.5629], ["C", 0.3332, 0.4991, 0.564], ["C", 0.4998, 0.8328, 0.5628], ["C", 0.4986, 0.3325, 0.5642], ["C", 0.668, 0.6676, 0.5643], ["C", 0.8325, 0.9997, 0.5637], ["C", 0.6643, 0.1658, 0.5644], ["C", 0.8326, 0.4982, 0.5625], ["C", 1.0, 0.832, 0.5641], ["C", 0.9993, 0.3319, 0.5638], ["Si", 0.1665, 0.6662, 0.5245], ["Si", 0.3334, 0.9998, 0.5243], ["Si", 0.1667, 0.1665, 0.5235], ["Si", 0.3333, 0.5, 0.524], ["Si", 0.5, 0.8333, 0.5238], ["Si", 0.4997, 0.3331, 0.5242], ["Si", 0.6669, 0.6669, 0.5243], ["Si", 0.8328, 0.9998, 0.5239], ["Si", 0.666, 0.1664, 0.5243], ["Si", 0.8331, 0.4995, 0.5236], ["Si", 0.9999, 0.8328, 0.5241], ["Si", 0.9997, 0.3331, 0.524], ["C", 0.1667, 0.5, 0.5109], ["C", 0.3333, 0.8333, 0.5109], ["C", 0.1667, 1.0, 0.5109], ["C", 0.3333, 0.3333, 0.5109], ["C", 0.5, 0.6667, 0.5109], ["C", 0.5, 0.1667, 0.5109], ["C", 0.6667, 0.5, 0.5109], ["C", 0.8333, 0.8333, 0.5109], ["C", 0.6667, 1.0, 0.5109], ["C", 0.8333, 0.3333, 0.5109], ["C", 0.0, 0.6667, 0.5109], ["C", 0.0, 0.1667, 0.5109], ["Si", 0.1667, 0.5, 0.471], ["Si", 0.3333, 0.8333, 0.471], ["Si", 0.1667, 1.0, 0.471], ["Si", 0.3333, 0.3333, 0.471], ["Si", 0.5, 0.6667, 0.471], ["Si", 0.5, 0.1667, 0.471], ["Si", 0.6667, 0.5, 0.471], ["Si", 0.8333, 0.8333, 0.471], ["Si", 0.6667, 1.0, 0.471], ["Si", 0.8333, 0.3333, 0.471], ["Si", 0.0, 0.6667, 0.471], ["Si", 0.0, 0.1667, 0.471], ["C", 0.1667, 0.6667, 0.4577], ["C", 0.3333, 0.0, 0.4577], ["C", 0.1667, 0.1667, 0.4577], ["C", 0.3333, 0.5, 0.4577], ["C", 0.5, 0.8333, 0.4577], ["C", 0.5, 0.3333, 0.4577], ["C", 0.6667, 0.6667, 0.4577], ["C", 0.8333, 0.0, 0.4577], ["C", 0.6667, 0.1667, 0.4577], ["C", 0.8333, 0.5, 0.4577], ["C", 0.0, 0.8333, 0.4577], ["C", 0.0, 0.3333, 0.4577], ["Si", 0.1667, 0.6667, 0.418], ["Si", 0.3333, 0.0, 0.418], ["Si", 0.1667, 0.1667, 0.418], ["Si", 0.3333, 0.5, 0.418], ["Si", 0.5, 0.8333, 0.418], ["Si", 0.5, 0.3333, 0.418], ["Si", 0.6667, 0.6667, 0.418], ["Si", 0.8333, 0.0, 0.418], ["Si", 0.6667, 0.1667, 0.418], ["Si", 0.8333, 0.5, 0.418], ["Si", 0.0, 0.8333, 0.418], ["Si", 0.0, 0.3333, 0.418], ["C", 1.0, 0.5, 0.4049], ["C", 0.1667, 0.8333, 0.4049], ["C", 0.0, 0.0, 0.4049], ["C", 0.1667, 0.3333, 0.4049], ["C", 0.3333, 0.6667, 0.4049], ["C", 0.3333, 0.1667, 0.4049], ["C", 0.5, 0.5, 0.4049], ["C", 0.6667, 0.8333, 0.4049], ["C", 0.5, 1.0, 0.4049], ["C", 0.6667, 0.3333, 0.4049], ["C", 0.8333, 0.6667, 0.4049], ["C", 0.8333, 0.1667, 0.4049], ["Si", 1.0, 0.5, 0.365], ["Si", 0.1667, 0.8333, 0.365], ["Si", 0.0, 0.0, 0.365], ["Si", 0.1667, 0.3333, 0.365], ["Si", 0.3333, 0.6667, 0.365], ["Si", 0.3333, 0.1667, 0.365], ["Si", 0.5, 0.5, 0.365], ["Si", 0.6667, 0.8333, 0.365], ["Si", 0.5, 1.0, 0.365], ["Si", 0.6667, 0.3333, 0.365], ["Si", 0.8333, 0.6667, 0.365], ["Si", 0.8333, 0.1667, 0.365], ["C", 0.1667, 0.6667, 0.3517], ["C", 0.3333, 0.0, 0.3517], ["C", 0.1667, 0.1667, 0.3517], ["C", 0.3333, 0.5, 0.3517], ["C", 0.5, 0.8333, 0.3517], ["C", 0.5, 0.3333, 0.3517], ["C", 0.6667, 0.6667, 0.3517], ["C", 0.8333, 0.0, 0.3517], ["C", 0.6667, 0.1667, 0.3517], ["C", 0.8333, 0.5, 0.3517], ["C", 0.0, 0.8333, 0.3517], ["C", 0.0, 0.3333, 0.3517], ["H", 0.1667, 0.6667, 0.3292], ["H", 0.3333, 0.0, 0.3292], ["H", 0.1667, 0.1667, 0.3292], ["H", 0.3333, 0.5, 0.3292], ["H", 0.5, 0.8333, 0.3292], ["H", 0.5, 0.3333, 0.3292], ["H", 0.6667, 0.6667, 0.3292], ["H", 0.8333, 0.0, 0.3292], ["H", 0.6667, 0.1667, 0.3292], ["H", 0.8333, 0.5, 0.3292], ["H", 0.0, 0.8333, 0.3292], ["H", 0.0, 0.3333, 0.3292], ["Si", 0.9991, 0.5028, 0.9982], ["Si", 0.1656, 0.8318, 0.998], ["Si", 0.9996, 0.0007, 0.0015], ["Si", 0.1671, 0.3372, 0.0012], ["Si", 0.3345, 0.671, 0.9989], ["Si", 0.3362, 0.1685, 0.002], ["Si", 0.4992, 0.5011, 0.0004], ["Si", 0.6651, 0.8339, 0.0004], ["Si", 0.5065, 0.9995, 0.0005], ["Si", 0.6674, 0.3358, 0.0], ["Si", 0.8312, 0.665, 0.002], ["Si", 0.8347, 0.1683, 0.9994], ["C", 0.1664, 0.6681, 0.0127], ["C", 0.3359, 1.0, 0.0121], ["C", 0.1675, 0.1685, 0.0138], ["C", 0.3337, 0.5019, 0.0128], ["C", 0.5009, 0.8336, 0.0142], ["C", 0.5007, 0.3348, 0.0138], ["C", 0.6651, 0.6678, 0.0136], ["C", 0.8337, 0.0012, 0.0133], ["C", 0.6694, 0.1702, 0.0129], ["C", 0.8328, 0.4999, 0.0138], ["C", 0.9997, 0.8338, 0.0128], ["C", 0.9999, 0.3346, 0.0125], ["Si", 0.1665, 0.667, 0.0522], ["Si", 0.3339, 0.9991, 0.0525], ["Si", 0.1666, 0.1672, 0.0535], ["Si", 0.3334, 0.5006, 0.0528], ["Si", 0.4998, 0.833, 0.0531], ["Si", 0.5005, 0.3337, 0.0533], ["Si", 0.6658, 0.6669, 0.0532], ["Si", 0.8331, 0.0001, 0.053], ["Si", 0.6675, 0.1678, 0.0528], ["Si", 0.8334, 0.4996, 0.053], ["Si", 1.0, 0.8329, 0.0529], ["Si", 0.9997, 0.3337, 0.0526], ["C", 0.1667, 0.5, 0.0662], ["C", 0.3333, 0.8333, 0.0662], ["C", 0.1667, 1.0, 0.0662], ["C", 0.3333, 0.3333, 0.0662], ["C", 0.5, 0.6667, 0.0662], ["C", 0.5, 0.1667, 0.0662], ["C", 0.6667, 0.5, 0.0662], ["C", 0.8333, 0.8333, 0.0662], ["C", 0.6667, 1.0, 0.0662], ["C", 0.8333, 0.3333, 0.0662], ["C", 0.0, 0.6667, 0.0662], ["C", 0.0, 0.1667, 0.0662], ["Si", 0.1667, 0.5, 0.106], ["Si", 0.3333, 0.8333, 0.106], ["Si", 0.1667, 1.0, 0.106], ["Si", 0.3333, 0.3333, 0.106], ["Si", 0.5, 0.6667, 0.106], ["Si", 0.5, 0.1667, 0.106], ["Si", 0.6667, 0.5, 0.106], ["Si", 0.8333, 0.8333, 0.106], ["Si", 0.6667, 1.0, 0.106], ["Si", 0.8333, 0.3333, 0.106], ["Si", 0.0, 0.6667, 0.106], ["Si", 0.0, 0.1667, 0.106], ["C", 0.1667, 0.6667, 0.1193], ["C", 0.3333, 0.0, 0.1193], ["C", 0.1667, 0.1667, 0.1193], ["C", 0.3333, 0.5, 0.1193], ["C", 0.5, 0.8333, 0.1193], ["C", 0.5, 0.3333, 0.1193], ["C", 0.6667, 0.6667, 0.1193], ["C", 0.8333, 0.0, 0.1193], ["C", 0.6667, 0.1667, 0.1193], ["C", 0.8333, 0.5, 0.1193], ["C", 0.0, 0.8333, 0.1193], ["C", 0.0, 0.3333, 0.1193], ["Si", 0.1667, 0.6667, 0.1591], ["Si", 0.3333, 0.0, 0.1591], ["Si", 0.1667, 0.1667, 0.1591], ["Si", 0.3333, 0.5, 0.1591], ["Si", 0.5, 0.8333, 0.1591], ["Si", 0.5, 0.3333, 0.1591], ["Si", 0.6667, 0.6667, 0.1591], ["Si", 0.8333, 0.0, 0.1591], ["Si", 0.6667, 0.1667, 0.1591], ["Si", 0.8333, 0.5, 0.1591], ["Si", 0.0, 0.8333, 0.1591], ["Si", 0.0, 0.3333, 0.1591], ["C", 1.0, 0.5, 0.1722], ["C", 0.1667, 0.8333, 0.1722], ["C", 0.0, 0.0, 0.1722], ["C", 0.1667, 0.3333, 0.1722], ["C", 0.3333, 0.6667, 0.1722], ["C", 0.3333, 0.1667, 0.1722], ["C", 0.5, 0.5, 0.1722], ["C", 0.6667, 0.8333, 0.1722], ["C", 0.5, 1.0, 0.1722], ["C", 0.6667, 0.3333, 0.1722], ["C", 0.8333, 0.6667, 0.1722], ["C", 0.8333, 0.1667, 0.1722], ["Si", 1.0, 0.5, 0.2121], ["Si", 0.1667, 0.8333, 0.2121], ["Si", 0.0, 0.0, 0.2121], ["Si", 0.1667, 0.3333, 0.2121], ["Si", 0.3333, 0.6667, 0.2121], ["Si", 0.3333, 0.1667, 0.2121], ["Si", 0.5, 0.5, 0.2121], ["Si", 0.6667, 0.8333, 0.2121], ["Si", 0.5, 1.0, 0.2121], ["Si", 0.6667, 0.3333, 0.2121], ["Si", 0.8333, 0.6667, 0.2121], ["Si", 0.8333, 0.1667, 0.2121], ["C", 0.1667, 0.6667, 0.2254], ["C", 0.3333, 0.0, 0.2254], ["C", 0.1667, 0.1667, 0.2254], ["C", 0.3333, 0.5, 0.2254], ["C", 0.5, 0.8333, 0.2254], ["C", 0.5, 0.3333, 0.2254], ["C", 0.6667, 0.6667, 0.2254], ["C", 0.8333, 0.0, 0.2254], ["C", 0.6667, 0.1667, 0.2254], ["C", 0.8333, 0.5, 0.2254], ["C", 0.0, 0.8333, 0.2254], ["C", 0.0, 0.3333, 0.2254], ["H", 0.1667, 0.6667, 0.2479], ["H", 0.3333, 0.0, 0.2479], ["H", 0.1667, 0.1667, 0.2479], ["H", 0.3333, 0.5, 0.2479], ["H", 0.5, 0.8333, 0.2479], ["H", 0.5, 0.3333, 0.2479], ["H", 0.6667, 0.6667, 0.2479], ["H", 0.8333, 0.0, 0.2479], ["H", 0.6667, 0.1667, 0.2479], ["H", 0.8333, 0.5, 0.2479], ["H", 0.0, 0.8333, 0.2479], ["H", 0.0, 0.3333, 0.2479], ["O", 0.2451, 0.2012, 0.8585], ["O", 0.4389, 0.9943, 0.8664], ["Ge", 0.6596, 0.6391, 0.8148], ["O", 0.3461, 0.7994, 0.656], ["Ge", 0.6627, 0.5014, 0.9506], ["O", 0.0114, 0.2292, 0.8903], ["Ba", 0.1726, 0.4889, 0.6532], ["Ge", 0.6177, 0.0849, 0.8814], ["Ge", 0.2908, 0.8016, 0.8715], ["O", 0.18, 0.9133, 0.6696], ["O", 0.1847, 0.1413, 0.918], ["Ba", 0.4524, 0.1357, 0.6586], ["O", 0.9744, 0.4815, 0.6112], ["O", 0.6589, 0.8444, 0.6112], ["O", 0.8911, 0.6651, 0.7288], ["Ge", 0.8949, 0.6887, 0.7646], ["Ge", 0.5005, 0.0901, 0.7577], ["O", 0.8999, 0.969, 0.6972], ["O", 0.4926, 0.3049, 0.7035], ["Ge", 0.8034, 0.3465, 0.7828], ["O", 0.6097, 0.045, 0.9172], ["Ge", 0.0346, 0.2598, 0.7493], ["O", 0.7004, 0.5349, 0.6565], ["O", 0.5264, 0.9942, 0.7843], ["O", 0.0171, 0.0177, 0.966], ["O", 0.7554, 0.7044, 0.7808], ["Ba", 0.9595, 0.8087, 0.9269], ["O", 0.7689, 0.2836, 0.8166], ["O", 0.9117, 0.5375, 0.7787], ["O", 0.1453, 0.5564, 0.7041], ["Ba", 0.1768, 0.5478, 0.9299], ["O", 0.3102, 0.4334, 0.8961], ["O", 0.052, 0.1104, 0.7603], ["O", 0.3437, 0.6769, 0.9656], ["Ge", 0.8291, 0.494, 0.6316], ["O", 0.388, 0.4084, 0.6619], ["O", 0.7227, 0.5333, 0.8308], ["O", 0.6737, 0.352, 0.6111], ["O", 0.4998, 0.5018, 0.6112], ["Ba", 0.894, 0.8323, 0.6547], ["O", 0.1648, 0.3182, 0.6108], ["O", 0.6936, 0.5528, 0.9161], ["O", 0.7946, 0.9584, 0.9206], ["O", 0.4157, 0.5379, 0.7144], ["O", 0.3634, 0.7316, 0.7422], ["Ba", 0.981, 0.7842, 0.8435], ["Ba", 0.5233, 0.2672, 0.833], ["O", 0.5321, 0.0007, 0.9664], ["Ba", 0.7892, 0.0298, 0.8088], ["O", 0.1831, 0.4336, 0.7561], ["Ba", 0.7751, 0.4044, 0.7102], ["Ge", 0.6891, 0.0008, 0.9475], ["O", 0.5087, 0.4983, 0.9655], ["O", 0.9641, 0.954, 0.8772], ["O", 0.5492, 0.7101, 0.6568], ["Ge", 0.2693, 0.5597, 0.7278], ["Ge", 0.5059, 0.8323, 0.632], ["O", 0.0512, 0.2684, 0.8268], ["Ge", 0.8752, 0.0386, 0.8887], ["Ba", 0.189, 0.8312, 0.7209], ["O", 0.8291, 0.1554, 0.9646], ["Ge", 0.1743, 0.7864, 0.6468], ["O", 0.1689, 0.3275, 0.9652], ["Ba", 0.5625, 0.6557, 0.8855], ["Ba", 0.3414, 0.6909, 0.797], ["O", 0.8316, 0.1645, 0.611], ["Ge", 0.0186, 0.1497, 0.6909], ["Ge", 0.5474, 0.5486, 0.6459], ["O", 0.1508, 0.7992, 0.8917], ["O", 0.3263, 0.174, 0.9666], ["O", 0.7833, 0.3295, 0.6562], ["O", 0.999, 0.6288, 0.6551], ["O", 0.1604, 0.8394, 0.964], ["O", 0.1657, 0.8357, 0.6121], ["O", 0.8413, 0.6495, 0.6107], ["O", 0.0538, 0.0086, 0.8125], ["O", 0.5216, 0.0517, 0.7229], ["Ge", 0.7918, 0.1723, 0.6458], ["O", 0.3152, 0.1652, 0.6119], ["O", 0.1445, 0.1367, 0.6613], ["Ge", 0.1933, 0.2573, 0.8897], ["O", 0.2054, 0.7156, 0.8401], ["O", 0.6859, 0.264, 0.8743], ["O", 0.0671, 0.8475, 0.7721], ["O", 0.729, 0.7948, 0.8357], ["Ge", 0.3778, 0.37, 0.6993], ["Ge", 0.1575, 0.1913, 0.8259], ["O", 0.8139, 0.6522, 0.9675], ["O", 0.6407, 0.0085, 0.6576], ["O", 0.9415, 0.2223, 0.7172], ["O", 0.6403, 0.2846, 0.7631], ["O", 0.4931, 0.9783, 0.6119], ["O", 0.6579, 0.3453, 0.965], ["O", 0.3802, 0.7352, 0.8909], ["O", 0.6692, 0.8445, 0.9657], ["O", 0.1917, 0.266, 0.7082], ["O", 0.9566, 0.2147, 0.6617], ["Ba", 0.6141, 0.8764, 0.7103], ["O", 0.0089, 0.0109, 0.6104], ["Ge", 0.172, 0.1744, 0.9539], ["Ge", 0.1629, 0.0506, 0.7786], ["Ge", 0.1591, 0.1638, 0.6259], ["O", 0.2874, 0.2172, 0.7996], ["O", 0.3573, 0.6763, 0.6113], ["O", 0.4758, 0.5677, 0.8118], ["O", 0.991, 0.4991, 0.965], ["Ba", 0.3554, 0.9984, 0.9307], ["Ba", 0.95, 0.4029, 0.8558], ["O", 0.3157, 0.0624, 0.7586], ["O", 0.7397, 0.0347, 0.8657], ["O", 0.8917, 0.2543, 0.7697]]}, "definitions": "The barrier for holes is the channel's valence edge less the insulator's, and that for electrons is the insulator's conduction edge less the channel's. By our own rule, the glass's valence edge passes over one filled level for every 20 anions, which in oxides usually puts it 0.2 to 0.7 eV under the highest, and with nitrogen can put it further. Its conduction edge passes over up to as many empty levels that are spread over fewer than ten atoms.", "run_times": ["r²SCAN and HSE06 on the channel's crystal (8 atoms): 8 s on 16 vCPUs (Intel Xeon).", "melt, quench and vibrations of the glass with PET-MAD, 6 runs (104 atoms): 1,744 to 1,913 s each on 4 vCPUs (AMD EPYC).", "r²SCAN relaxation of the glass in the DFT code, 6 runs (104 atoms): 133 to 1,072 s each on 16 vCPUs (AMD EPYC, Intel Xeon).", "levels of the glass in the DFT code, once with HSE06 and twice with dielectric-dependent PBE0, 6 runs (104 atoms): 379 to 655 s each on 16 vCPUs (AMD EPYC, Intel Xeon).", "melt and quench of the insulator on the channel with PET-MAD, 10 runs (279 atoms): 696 to 2,069 s each on 16 vCPUs (AMD EPYC, Intel Xeon).", "r²SCAN relaxation of the stack in the DFT code, 10 runs (375 atoms): 301 to 569 s each on 16 vCPUs (AMD EPYC, Intel Xeon)."]}